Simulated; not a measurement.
{"formula": "SrGaAl", "space_group": "P-6m2", "property": "optical response and colour of a metal", "method": {"name": "r²SCAN", "program": "dft", "known_error": "In our tests on 21 metals, its reflectance near 633 nm missed the measured one by 4 percentage points in the median, but by 19 to 28 in copper, TiN and AuAl₂, and in an earlier test by 38 in VN."}, "notes": ["The spectrum is that of independent particles, without local fields or spin–orbit coupling. The free electrons' damping isn't calculated, but taken as 0.1 eV. The transitions between bands are smeared by 0.1 eV, and their lifetimes, which would smooth peaks and dips, are left out.", "A reflectance is a flat surface's at normal incidence, and the colour is that of its mirror reflection in daylight. They and ε are means over polarisations. The film is free-standing and has that mean ε, and the sunlight is AM1.5G. The sphere is far smaller than the wavelength, and a value for a range is a mean over photon energy. The dip is the lowest clear local minimum from 390 to 750 nm, and its place is only rough.", "The lowest plasmon is taken as the first energy at which ε₁ rises through zero with an ε₂ under 2, or under 5 if that zero is sharp. The strongest peak of energy loss can lie far higher. Over 8 eV ε₁ often grazes zero, so the plasmon can be many eV wide, and another zero could have counted. Its energy hasn't been tested against measurement."], "values": {"unscreened_plasma_energy_of_free_electrons_eV": 3.76, "least_unscreened_plasma_energy_over_polarisations_eV": 2.7, "polarisation_of_plasmon_and_onset": "across c", "lowest_plasmon_eV": 11.56, "interband_onset_eV": null, "reflectance_percent": {"450 nm": 39, "550 nm": 30, "633 nm": 53, "650 nm": 54}, "permittivity_at_633_nm": {"ε1": -3.9, "ε2": 11}, "dip_in_reflectance": {"wavelength_nm": 520, "reflectance_percent": 25}, "interband_ε2": {"0.5 eV": 19, "0.75 eV": 20, "1 eV": 14, "1.25 eV": 12, "1.5 eV": 22, "2 eV": 9.3, "3 eV": 16, "5 eV": 5.9}, "plasmonic_quality_−ε1/ε2_at_633_nm": 0.37, "colour_CIELAB": {"L*": 66, "a*": 24, "b*": -2, "C*": 24}, "sunlight_absorbed_by_an_opaque_piece_percent": 52, "daylight_through_a_10_nm_film_percent": 52, "width_of_hyperbolic_range_eV": 0.0, "absorption_of_a_small_sphere_in_water_um2_per_um3": {"400 to 700 nm": 16, "700 to 1350 nm": 5.5}, "mean_interband_ε2_from_800_to_2500_nm": 18}, "structure": {"cell": {"a": 4.379, "c": 4.838}, "sites": [["Sr", "1a", 0, 0, 0], ["Ga", "1d", "1/3", "2/3", 0.5], ["Al", "1f", "2/3", "1/3", 0.5]], "relaxed_in": "r²SCAN", "starting_structure": "a calculated one from the Materials Project"}, "ground_state": {"method": "r²SCAN", "program": "dft", "energy_above_hull_meV_per_atom": 0, "magnetic_order": "none"}, "notes_on_the_results": {"notes": ["The free electrons' plasma energy is 3.76 eV (4.2 across c and 2.7 along c). The plasmon is given for light polarised across c, where the crystal conducts best. That polarisation's ε₁ first rises through zero at 1.16 eV, but with an ε₂ of 15 that is too damped to count as a plasmon. The lowest zero that is sharp, or has little loss, is the plasmon at 11.56 eV. By axis, the lowest plasmons are: none under 8 eV (a zero at 1.16 eV is too damped) across c and 0.74 eV along c.", "Up to 8 eV, the mean ε₂ of the transitions between bands has local peaks of 21 at 0.7 eV, 23 at 1.5 eV and 16 at 3.0 eV. For light polarised across c, the ε₂ of the transitions between bands is already over 1 at 0.3 eV, the lowest energy that is looked at, so no onset is given. A clear window, in which it stays under 1 just above the plasmon, is looked for only where the plasmon lies under 5 eV.", "At 633 nm, by axis, ε is −7.3 + 11i across c and 2.9 + 10i along c. Depending on the polarisation, it reflects 61% across c and 38% along c, a contrast of 23 points.", "Between 0.5 and 5 eV, a small sphere of it in water absorbs with its most prominent peak at 2.17 eV, where its cross-section for each volume is 31 μm² per μm³ and ε is −2.1 + 6.0i for the polarisation that absorbs most. By 5 eV that cross-section has risen further, to 104. The sphere's plasmon needs ε₁ near −3.5 and a small ε₂.", "From 2.96 eV to 4.71 eV, ε₁ is negative for one polarisation and positive for another, and that is the widest of several such stretches. But to count as hyperbolic it has to be larger in size than ε₂ in both, and no such range is 0.05 eV wide. Within that stretch it comes nearest at 3.48 eV, where ε is −6.6 + 10i across c and 7.5 + 10i along c."]}, "run_times": {"this_property": ["r²SCAN single point with independent-particle optics (3 atoms, 900 k-points, 42 bands, k·p interpolation between the k-points): 25 s on 4 vCPUs (AMD EPYC)."]}}